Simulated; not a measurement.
{"formula": "HgHfSe2", "space_group": "R-3m", "property": "relaxed structure and formation energy", "method": {"name": "r²SCAN+rVV10", "program": "our DFT code"}, "notes": ["A learned potential took the relaxation's first steps, and DFT finished it. No distortion of lower symmetry was looked for, except any that an order of spins or orbitals brings, so the crystal may be unstable against one.", "The values with spin–orbit coupling rest on a further run, with no atom moved. All the others leave it out. In our tests on six compounds, our DFT code and VASP differed by 0.01 eV per atom on average in the coupling's effect on the formation energy.", "The hull is built from a list of measured and predicted phases of these elements, in the same method. Most of those were relaxed by a learned potential and then loosely by DFT, which in a few left the potential's cell as it was.", "In our tests the cohesive energies of 22 transition metals missed by 0.4 eV per atom on average, and a compound carries its elements' errors in proportion.", "The formation energy is relative to solid Hg, hcp Hf and trigonal Se.", "Our list of phases has no other structure of this formula, so none was compared.", "Without spin–orbit coupling, a narrow gap in r²SCAN+rVV10 of a compound of Sb, Te, Hg or Tl can be too wide as well as too narrow."], "caution": "Some of these results are doubtful; see the notes after them.", "values": {"formation_energy_eV_per_atom": -1.114, "energy_above_hull_meV_per_atom": 45, "cohesive_energy_eV_per_atom": 4.32, "band_gap_eV": 0.61, "gap_is_direct": true, "least_direct_gap_eV": 0.61, "density_g_per_cm3": 8.33, "volume_Å3_per_atom": 26.77, "magnetic_order": "none", "formation_energy_with_spin_orbit_eV_per_atom": -1.092, "band_gap_with_spin_orbit_eV": 0.58, "least_direct_gap_with_spin_orbit_eV": 0.6, "dimensions_of_bonding": 3, "is_polar": false, "nearest_neighbours_Å": {"Hf–Se": 2.66, "Hg–Se": 3.61}, "neighbours": {"Hg": "6 Se at 3.61 Å", "Hf": "6 Se at 2.66 Å and 6 Hf at 3.72 Å [HfSe₆ octahedron]", "Se": "3 Hf at 2.66 Å and 3 Hg at 3.61 Å"}, "shortest_distances_of_other_pairs_Å": {"Hg–Hg": 3.72}, "lowest_mixture_of_other_formulas": [{"formula": "HfSe2", "space_group": "P-3m1", "share_of_atoms": 0.75, "formation_energy_eV_per_atom": -1.545, "structure_is_from": "the Materials Project"}, {"formula": "Hg", "share_of_atoms": 0.25}], "energy_above_that_mixture_meV_per_atom": 45}, "structure": {"cell": {"a": 3.715, "c": 26.867}, "sites": [["Hg", "3a", 0, 0, 0], ["Hf", "3b", 0, 0, 0.5], ["Se", "6c", 0, 0, 0.2255]], "relaxed_in": "r²SCAN+rVV10", "before_relaxation": {"source": "a calculated one from the Alexandria database", "space_group": "C2/m", "cell": {"a": 6.497, "b": 3.752, "c": 9.988, "beta": 103.54}, "sites": [["Hg", "2a", 0, 0, 0], ["Hf", "2d", 0, 0.5, 0.5], ["Se", "4i", 0.2255, 0, 0.6632]]}}, "notes_on_the_results": {"notes": ["With a gap as narrow as this crystal's, r²SCAN+rVV10 can put the wrong valley lowest, as it does in Ge.", "The crystal's relaxation began in space group C2/m with 4 atoms in the primitive cell, and ended within 0.03 Å of the higher symmetry of space group R-3m.", "Through its 6 Se, Hg shares edges with 6 Hg and 6 Hf, and corners with 6 Hf. Through its 6 Se, Hf shares edges with 6 Hg and 6 Hf, and corners with 6 Hg.", "The crystal's strongest bonds, judged by their lengths, formed layers before its relaxation, and now form a three-dimensional network. A bond that joins them, Hg–Se, has shortened from 3.90 to 3.61 Å.", "No moments survive from a start with parallel spins.", "The band gap is direct, at the zone-boundary point k = (0.5, 0, 0.5). Here k is in the reciprocal axes of the conventional cell."], "on_the_method": {"known_error": "On compounds with a large volume per atom in our tests, it missed measured formation enthalpies by 0.06 eV per atom and volumes by 1.7% on average. Its competing phases and elements may have used any of our builds. Put on one zero, their energies agreed within 0.13 meV per atom in nine of ten, but about one magnetic run in fifty ended in another state."}}, "run_times": {"relaxation_and_ground_state": ["The learned potential PET-MAD, first guess at the structure, which DFT may not use (4 atoms): 12 s on 4 vCPUs (AMD EPYC).", "Our DFT code, r²SCAN+rVV10 single point, 3 runs (4 atoms): from 5 s (72 k-points, spin-polarised) to 10 s (400 k-points) on 4 vCPUs (AMD EPYC), summing to 20 s.", "Our DFT code, r²SCAN+rVV10 relaxation, 2 runs (4 atoms, 192 k-points): 8 s (4 steps) and 10 s (6 steps) on 4 vCPUs (AMD EPYC).", "Our DFT code, r²SCAN+rVV10 relaxation (4 atoms, 351 k-points, 5 steps): 12 s on 16 vCPUs (Intel Xeon).", "Our DFT code, r²SCAN+rVV10 single point with band energies (4 atoms, 243 k-points, bands at 289 k-points): 4 s on 16 vCPUs (AMD EPYC).", "Our DFT code, r²SCAN+rVV10 single point with band energies, 2 runs (4 atoms, 243 k-points): 6 s (bands at 30 k-points) and 9 s (bands at 68 k-points) on 4 vCPUs (AMD EPYC).", "Our DFT code, r²SCAN+rVV10+SOC single point with band energies (4 atoms, 120 k-points, bands at 10 k-points): 10 s on 4 vCPUs (AMD EPYC).", "Together these used 9.3 vCPU-minutes."]}}